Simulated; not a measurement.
{"formula": "C10H8Br4CdN2", "space_group": "P2_1/c", "property": "effective masses", "method": {"name": "r²SCAN+rVV10 without spin–orbit coupling or phonons, as the bare bands' conductivity masses, averaged over each edge's carriers at 300 K", "program": "The DFT code and BoltzTraP2 26.3.1"}, "notes": ["A carrier's mass is the harmonic mean over directions.", "The distance to the next band is the least at one k-point, among the states within 0.1 eV of the edge.", "Values are capped at 50 mₑ. A heavier mass is only rough, and the interpolation's noise can make it far too light.", "Coordinates of k are in the reciprocal axes of the conventional cell.", "The remaining notes are on the crystal's structure and ground state.", "The gap in r²SCAN+rVV10 is typically 20 to 30% too narrow, by our tests."], "caution": "Some of these results are doubtful; see the notes after them.", "structure": {"cell": {"a": 3.908, "b": 14.681, "c": 11.835, "beta": 89.52}, "sites": [["N", "4e", 0.0057, 0.1578, 0.9517], ["H", "4e", -0.0077, 0.0868, 0.3708], ["H", "4e", 0.243, 0.7045, 0.2589], ["H", "4e", 0.2232, 0.632, 0.7011], ["H", "4e", 0.2356, 0.1958, 0.1011], ["Cd", "2a", 0, 0, 0], ["C", "4e", -0.0036, 0.1583, 0.3933], ["C", "4e", 0.1326, 0.7241, 0.1789], ["C", "4e", 0.1231, 0.685, 0.6471], ["C", "4e", 0.1308, 0.2205, 0.0223], ["C", "4e", 0.1296, 0.1876, 0.4953], ["Br", "4e", 0.3066, 0.1034, 0.6008], ["Br", "4e", 0.501, 0.5329, 0.3378]], "relaxed_in": "r²SCAN+rVV10", "starting_structure": "a measured one from the Crystallography Open Database"}, "values": {"electron_mass_mₑ": 6.1, "electron_masses_by_direction_mₑ": {"at 2° from [101]": 4.1, "at 21° from the normal to the bc plane": 4.3, "along b": "over 50"}, "electron_density_of_states_mass_mₑ": 6.8, "effective_density_of_conduction_states_at_300_K_per_cm3": 4.4e+20, "conduction_bottom_at": "zone-boundary point k = (0.5, 0, 0)", "distance_to_the_next_conduction_band_eV": 0.0, "hole_mass_mₑ": 1.3, "hole_masses_by_direction_mₑ": {"along a": 0.45, "along c": "over 50", "along b": "over 50"}, "hole_density_of_states_mass_mₑ": 5.0, "effective_density_of_valence_states_at_300_K_per_cm3": 2.8e+20, "valence_top_at": "Γ", "distance_to_the_next_valence_band_eV": 0.0}, "ground_state": {"method": "r²SCAN+rVV10", "program": "dft", "energy_above_hull_meV_per_atom": 299, "magnetic_order": "none"}, "notes_on_the_results": {"notes": ["Electrons, whose edge lies at the zone-boundary point k = (0.5, 0, 0): 4.11 mₑ at 2° from [101], 4.32 at 21° from the normal to the bc plane and 67 along b, with a harmonic mean of 6.13. Their density-of-states mass, with all bands and valleys, is 6.79 mₑ. At the edge's own wavevector, the next band lies 0.01 eV higher. Among the states within 0.1 eV of the edge, that vertical distance falls to zero.", "Holes, whose edge lies at Γ: 0.45 mₑ along a, 84 along c and 140 along b, with a harmonic mean of 1.33. Their density-of-states mass, with all bands and valleys, is 5.03 mₑ. At the edge's own wavevector, the next band lies 0.02 eV lower. Among the states within 0.1 eV of the edge, that vertical distance falls to zero.", "HSE06 puts the valence top at zone-boundary point k = (0, 0.5, 0.5), so the holes' masses may differ from these.", "With spin–orbit coupling the valence top is at the zone-boundary point k = (0, 0.5, 0.5), so the holes' masses may differ from these."], "on_the_method": {"known_error": "We have no test on bands as narrow as its electrons', whose masses depend strongly on the functional, and whose real carriers often hop as small polarons, while in our tests the holes' masses of nine semiconductors were 13% off HSE06's."}}, "run_times": {"this_property": ["r²SCAN+rVV10 single point with band energies, 7 runs (50 atoms, 12 k-points): from 10 s (bands at 1 k-point) to 75 s (bands at 320 k-points) on 16 vCPUs (AMD EPYC), summing to 6.1 min.", "BoltzTraP2, band interpolation and Boltzmann transport (50 atoms, 8 bands, 721 irreducible k-points): 16 s on 4 vCPUs (AMD EPYC).", "Together these used 99 vCPU-minutes."]}}